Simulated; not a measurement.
{"formula": "AgMg2InSe4", "space_group": "I-42m", "property": "point defect", "of": {"defect": "Sn on In's site"}, "method": {"name": "r²SCAN+rVV10 supercell at one k-point, searched from several starting structures in PBEsol, corrected for its size, and set against HSE06's band edges", "program": "VASP 6.6.1, with our DFT code for the band edges and the permittivity, and pydefect 0.10.1 for the correction", "known_error": "Twenty donors' levels were 0.15 eV from measured ones on average, but the seven deeper than 0.1 eV were 0.4 off and the worst 1.4; formation energies were 0.5 eV off for Schottky and Frenkel pairs, nearly all in halides, and a like calculation of neutral oxygen vacancies was 0.8 eV off."}, "notes": ["Charges from +1 to −1 were calculated, in a supercell of 48 atoms whose images lie 11.2 Å apart. There, at one mean-value k-point, away from Γ, VASP relaxed eight defect structures with PBEsol, and then, with r²SCAN+rVV10, the best at each charge that the defect held. A relaxation stops, often at its first step in the second functional, once it is predicted to gain under 4 meV more in the first or 8 meV in the second, and that gain is counted. One that runs out of steps may have up to 50 meV left. The size correction (after Kumagai and Oba) uses a static permittivity of 8.0 to 8.3 by axis.", "Only the nearest neighbours are listed, so longer bonds may be left out.", "The remaining notes are on the crystal's structure and ground state.", "r²SCAN+rVV10 puts Cu's and Ag's filled d levels too high, so such a compound's gap is typically 0.6 to 1.1 eV too narrow, and can close."], "caution": "Some of these results are doubtful; see the notes after them.", "values": {"host_band_gap_eV": 2.21, "stable_charges": [1, 0], "further_charges_may_be_stable": true, "transition_levels": [{"charges": "+1/0", "above_valence_band_eV": null, "below_conduction_band_eV": null}], "formation_energy_with_fermi_level_at_valence_band_top_eV": {"+1": -0.76, "0": null, "-1": 2.99}, "formation_energy_with_fermi_level_in_mid_gap_eV": 0.35, "growth_for_these_energies": {"favours_the_defect": "most", "chemical_potentials_from_elements_at_0_K_eV": {"Sn": -0.95, "In": -1.52}, "in_equilibrium_with": ["the phases into which the crystal would decompose, in its place", "solid MgSe from the Materials Project", "solid AgSnSe₂ from the Materials Project"]}, "unpaired_electrons": {"+1": 0, "0": 1}}, "structure": {"cell": {"a": 6.051, "c": 11.708}, "sites": [["Ag", "2a", 0, 0, 0], ["Mg", "4d", 0, 0.5, 0.25], ["In", "2b", 0, 0, 0.5], ["Se", "8i", 0.2457, 0.2457, 0.371]], "relaxed_in": "r²SCAN+rVV10", "starting_structure": "a calculated one from the Alexandria database"}, "ground_state": {"method": "r²SCAN+rVV10", "program": "our DFT code", "energy_above_hull_meV_per_atom": 17, "magnetic_order": "none"}, "notes_on_the_results": {"notes": ["Aligned by the mean electrostatic potential, HSE06's valence-band top lies 0.37 eV below r²SCAN+rVV10's, and its conduction-band bottom 0.17 eV above r²SCAN+rVV10's, whose gap is 1.67 eV with the supercell's settings. Unless it is said below, a deep level stays put while those edges move, so its depth changes by that edge's shift.", "It isn't known whether the defect can turn negative.", "At a charge of +1, it has 4 Se at 2.56 Å, where In had 4 Se at 2.59 Å. At a charge of 0 the defect has the localised electron. 26% of its orbital is on one Sn, with 56% in all on four Se nearby. The Sn's 4 bonds to Se, of 2.56 Å, lengthen by 0.15 Å.", "At a charge of −1 it or the atoms near it can rearrange, but the best such structure that was found misses being stable by 0.07 eV where it comes nearest: it has 4 Se at 2.82 to 2.88 Å, where In had 4 Se at 2.59 Å, and lies 0.6 Å off the site.", "These energies put the crystal 17 meV per atom above its competing phases of other formulas, which is within the functional's error, so it is taken as level with them, which narrows the chemical potentials' range or fixes them.", "The following capture's numbers are only for information, and aren't settled, since the energy of one of its two charges isn't. At a charge of 0 the defect can capture a hole from the valence-band top, which frees 1.46 eV. The atoms then move, by 3.4 amu^½ Å in mass-weighted distance, and give 0.48 eV to phonons, so the emission peaks at 0.98 eV. Of that relaxation, 0.08 eV is the correction for the cell's size, mostly for the ions' polarisation beyond it. The motion and its forces are only those within the cell. By the forces that set off that motion, the phonons' mean energy is 22 meV, and so the Huang–Rhys factor is 22. That makes the band 0.24 eV wide at half its height in the cold, and 0.38 eV at 300 K. The two states' parabolas cross 0.50 eV up, which is the classical barrier to capture without light. Any error in HSE06's gap passes into these energies.", "At a charge of 0 the electron is loosely trapped. In our tests such ones came out up to 1.1 eV deeper than in HSE06, so that charge's energy and levels aren't settled.", "These numbers aren't settled, and are only for information. With the Fermi level at the valence-band top, the formation energy came out at 0.71 eV at a charge of 0. A localised carrier's energy is from an orbital of the distorted cell without it, and moves with its band edge from r²SCAN to HSE06. Counted from the valence-band top, the runs put the level (+1/0) at 1.47 eV.", "With the Fermi level less than 0.76 eV above the valence-band top its energy is below zero, so it would form until it had pushed the Fermi level back."]}, "run_times": {"this_property": ["Our DFT code, r²SCAN single point, 2 runs (8 atoms): 8 s (75 k-points) and 13 s (200 k-points) on 4 vCPUs (AMD EPYC).", "Our DFT code, r²SCAN single point with band energies, 3 runs (8 atoms): from 8 s (75 k-points, bands at 3 k-points) to 15 s (75 k-points, bands at 49 k-points) on 4 vCPUs (AMD EPYC), summing to 34 s.", "Our DFT code, HSE06 single point (8 atoms, 75 k-points): 34 s on 16 vCPUs (AMD EPYC).", "Our DFT code, r²SCAN DFPT Γ-point phonons, permittivity and Born charges with their ground state (8 atoms, 75 k-points, further k-points of its own for the field's response): 42 s on 16 vCPUs (AMD EPYC).", "pydefect, finite-size charge corrections, 12 runs: 2 to 3 s each on 4 vCPUs (AMD EPYC), summing to 25 s.", "Its runs, timed or not, include those on the perfect crystal, and any on an element, but not those behind its hull of competing phases."]}}